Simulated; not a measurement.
{"formula": "KInCl2F2", "space_group": "P4/mmm", "property": "orbital make-up of the electronic states", "method": {"name": "r²SCAN, with Löwdin's projections of the states", "program": "our DFT code", "known_error": "In our tests on 61 crystals, our DFT code and VASP agreed within 0.05 eV on a centre and 1 point on a share nine times in ten, but another choice of orbitals often changes a share by 10 to 60% of itself, and typically moves a centre by 0.1 eV, or by 0.3 for an early metal's d and 0.7 for a metal's p."}, "notes": ["Our DFT code projects the states on free atoms' orbitals, made orthogonal by Löwdin's method, and our own script averages over energy, so counts and shares are approximate.", "A shell's centre is the mean energy of the middle 80% of its filled states, over all its element's atoms, and its marks are the means around their 10% and 90% points. Its count includes its share of the bonds, so a formally empty shell has one too.", "What a shell has below the lowest energy that is counted, as in the 2s bands of N, O and F, is left out, so its count can be short.", "Energies are from the valence-band top, and states are counted down to −12 eV, or −17 for K 3p and In 5s. A shell may have gaps between its marks, so its centre is a mean and needn't be a level. Weight in a distant band can pull a mark far out, and the centre too.", "The shares of the highest filled and the lowest empty state are means over any states that are degenerate with them. Those within 0.3 eV can differ, since a flatter band nearby can outweigh that state.", "The rest of the states lies in shells that aren't named, such as most elements' outer s, or in no orbital, as between the atoms. Most metals' empty p shells aren't projected on, so their neighbours' counts and shares take in part of that weight.", "These states are calculated without spin–orbit coupling, which would split In 5p.", "The remaining notes are on the crystal's structure and ground state.", "The gap of a halide in r²SCAN is typically 25 to 35% too narrow, by our tests."], "structure": {"cell": {"a": 4.166, "c": 8.194}, "sites": [["K", "1a", 0, 0, 0], ["In", "1d", 0.5, 0.5, 0.5], ["Cl", "2h", 0.5, 0.5, 0.1977], ["F", "2e", 0, 0.5, 0.5]], "relaxed_in": "r²SCAN", "starting_structure": "a calculated one, made by putting other elements into a structure from the Materials Project or the Crystallography Open Database and relaxing it with the learned potential PET-OMat"}, "values": {"filled_shells": {"K 3p": {"electrons_per_atom": 6.0, "centre_eV": -11.34, "lower_mark_eV": -11.4, "upper_mark_eV": -11.3}, "In 5s": {"electrons_per_atom": 0.5, "centre_eV": -5.29, "lower_mark_eV": -11.1, "upper_mark_eV": -1.6}, "In 5p": {"electrons_per_atom": 0.6, "centre_eV": -2.86, "lower_mark_eV": -4.7, "upper_mark_eV": -0.8}, "Cl 3p": {"electrons_per_atom": 5.6, "centre_eV": -0.75, "lower_mark_eV": -2.1, "upper_mark_eV": -0.3}, "F 2p": {"electrons_per_atom": 5.6, "centre_eV": -2.61, "lower_mark_eV": -4.7, "upper_mark_eV": -1.5}}, "shares_within_0.3_eV_of_the_valence_band_top_percent": {"Cl 3p": 94, "F 2p": 4, "the rest": 1}, "shares_within_0.3_eV_of_the_conduction_band_bottom_percent": {"In 5s": 57, "Cl 3p": 14, "In 5p": 1, "F 2p": 1, "the rest": 28}, "shares_of_the_highest_filled_state_percent": {"Cl 3p": 80, "F 2p": 15, "In 5s": 1, "the rest": 4}, "shares_of_the_lowest_empty_state_percent": {"In 5s": 57, "Cl 3p": 13, "the rest": 30}}, "ground_state": {"method": "r²SCAN", "program": "our DFT code", "energy_above_hull_meV_per_atom": 18, "magnetic_order": "none"}, "notes_on_the_results": {"notes": ["The highest energy at which K 3p holds most of the states is −11.20 eV, and the next band begins 5.00 eV above that."]}, "run_times": {"this_property": ["Our DFT code, r²SCAN single point with density of states (6 atoms, 108 k-points, 1,183-point k-mesh for the density of states): 19 s on 4 vCPUs (Intel Xeon)."]}}